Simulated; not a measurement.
{"formula": "V15Ru", "space_group": "Pm-3m", "property": "optical response and colour of a metal", "method": {"name": "r²SCAN", "program": "dft", "known_error": "In our tests on 21 metals, its reflectance near 633 nm missed the measured one by 4 percentage points in the median, but by 19 to 28 in copper, TiN and AuAl₂, and in an earlier test by 38 in VN."}, "notes": ["The spectrum is that of independent particles, without local fields or spin–orbit coupling. The free electrons' damping isn't calculated, but taken as 0.1 eV. The transitions between bands are smeared by 0.1 eV, and their lifetimes, which would smooth peaks and dips, are left out.", "A reflectance is a flat surface's at normal incidence, and the colour is that of its mirror reflection in daylight. They and ε are means over polarisations. The film is free-standing and has that mean ε, and the sunlight is AM1.5G. The sphere is far smaller than the wavelength, and a value for a range is a mean over photon energy. The dip is the lowest clear local minimum from 390 to 750 nm, and its place is only rough.", "These are the figures of the magnetic order that is given, and can change much with that order. The plasma energy and colour can be far off if the moments are false.", "The lowest plasmon is taken as the first energy at which ε₁ rises through zero with an ε₂ under 2, or under 5 if that zero is sharp. The strongest peak of energy loss can lie far higher. Over 8 eV ε₁ often grazes zero, so the plasmon can be many eV wide, and another zero could have counted. Its energy hasn't been tested against measurement.", "The remaining notes are on the crystal's structure and ground state.", "r²SCAN can give a metal moments that are too large, or that the real one lacks, and can choose the wrong order."], "caution": "The crystal's structure or ground state is in some doubt; see the notes after the results.", "structure": {"cell": {"a": 5.967}, "sites": [["V", "1a", 0, 0, 0], ["V", "3c", 0, 0.5, 0.5], ["V", "3d", 0.5, 0, 0], ["V", "8g", 0.2498, 0.2498, 0.2498], ["Ru", "1b", 0.5, 0.5, 0.5]], "relaxed_in": "r²SCAN", "starting_structure": "a guess, made by putting other elements into another crystal's structure, and relaxing or resizing it with learned potentials"}, "values": {"unscreened_plasma_energy_of_free_electrons_eV": 6.36, "lowest_plasmon_eV": 10.52, "interband_onset_eV": null, "reflectance_percent": {"450 nm": 53, "550 nm": 56, "633 nm": 55, "650 nm": 55}, "permittivity_at_633_nm": {"ε1": 3.5, "ε2": 24}, "dip_in_reflectance": {"wavelength_nm": 470, "reflectance_percent": 53}, "interband_ε2": {"0.5 eV": 56, "0.75 eV": 24, "1 eV": 21, "1.25 eV": 20, "1.5 eV": 23, "2 eV": 24, "3 eV": 25, "5 eV": 9.1}, "colour_CIELAB": {"L*": 79, "a*": -1, "b*": 2, "C*": 2}, "sunlight_absorbed_by_an_opaque_piece_percent": 37, "daylight_through_a_10_nm_film_percent": 18, "absorption_of_a_small_sphere_in_water_um2_per_um3": {"400 to 700 nm": 10, "700 to 1350 nm": 5.3}, "mean_interband_ε2_from_800_to_2500_nm": 25}, "ground_state": {"method": "r²SCAN", "program": "dft", "energy_above_hull_meV_per_atom": 0, "magnetic_order": "ferromagnetic", "kind_of_order_is_decided_in_this_method": false}, "notes_on_the_results": {"notes": ["The mean ε₁ first rises through zero at 1.67 eV, but with an ε₂ of 24 that is too damped to count as a plasmon. The lowest zero that is sharp, or has little loss, is the plasmon at 10.52 eV.", "Up to 8 eV, the mean ε₂ of the transitions between bands has local peaks of 31 at 3.7 eV and 6.2 at 7.1 eV. It is already over 1 at 0.3 eV, the lowest energy that is looked at, so no onset is given. A clear window, in which it stays under 1 just above the plasmon, is looked for only where the plasmon lies under 5 eV.", "The absorption of a small sphere of it in water has no strong, clear peak between 0.5 and 5 eV, but rises to 37 μm² per μm³ by 5 eV. The sphere's plasmon needs ε₁ near −3.5 and a small ε₂.", "The remaining notes are on the crystal's structure and ground state.", "The magnetic order is undecided, since the lowest states are too close to rank with confidence."]}, "run_times": {"this_property": ["r²SCAN single point with independent-particle optics (16 atoms, 1,024 k-points, 259 bands, k·p interpolation between the k-points, spin-polarised): 2.6 min on 16 vCPUs (AMD EPYC)."]}}